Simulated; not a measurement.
{"material": "amorphous Ta₀.₇Ca₀.₃O₁.₂₅N₀.₅₃ on monolayer MoS₂", "family": "amorphous insulators on monolayer channels", "design": {"channel": "MoS2", "host": "Ta", "guest": "Ca", "share": 0.3, "nitrogen": 0.3}, "what": "one periodic stack of amorphous Ta₀.₇Ca₀.₃O₁.₂₅N₀.₅₃ and monolayer MoS₂, with two interfaces", "formula": "Ca12Mo12Ta28H8N22O53S24", "method": "A stack is periodic, with one perfect trigonal prismatic sheet of 12 formula units between the two faces of a film of the insulator. The film was melted and quenched alone by the learned potential PET-MAD, with every mass set to 25 u, and four hydrogens on each face, which extra anions balance (two H₂O in an oxide). Restraints kept it within 21 Å, the anions apart, and each hydrogen on an anion near its face. That potential, with D3's dispersion, laid the sheet on the film and set the stack's height. Then r²SCAN+rVV10 relaxed its atoms for up to about eight steps at Γ, and r²SCAN at one other k-point lined up the sheet and the film's middle by the potentials at their atoms. The insulator's edges are medians over 6 cells of the glass alone, which PET-MAD quenched and r²SCAN relaxed. They are from PBE0 with 1/ε∞ of exact exchange, in one snapshot of PET-MAD's zero-point and 300 K vibrations. The sheet is cut from the 2H crystal, as r²SCAN+rVV10 relaxes that. Its edges are the free sheet's in HSE06, each moved as spin–orbit coupling moves r²SCAN's. The code is our DFT code, but for the crystal, the spin–orbit shifts and the glass's ε∞, which are VASP's.", "check_against_measurements": {"summary": "This method failed its check, against 20 barriers for holes by photoemission on MoS₂ and WS₂ of one or more layers. A change of insulator was 1.31 eV off (root mean square), where 0.5 was allowed and predicting no change gives 1.28. The values were 1.0 eV off, and the worst, one each of TiO₂ and ZnO, 2.5 eV. Three changes of channel on silica were 0.95 eV off, against 0.57. Six conduction edges by internal photoemission were from 0.4 eV too low to 1.4 eV too high. These figures are from before hydrogen was tethered to the anions in the melt. The channel's gap, which the barrier for electrons subtracts, is unchecked, as are the density, the permittivity and the bonds.", "properties": {}}, "caveats": ["The barriers rest on the dipoles of the film's faces, which the potential and the assumed amount of hydrogen set, and the standard errors leave that out. The potential feels no long-range field, and nothing keeps a film unpolarised. So a stack's barriers are for the film's middle, between faces whose own can differ by 2 eV. An insulator that is grown on a sheet may meet it quite differently, and its screening of the sheet's gap isn't included.", "A stack has a gap if r²SCAN gives it over 0.3 eV at its one k-point. The others are averaged in, and the mean is unsound if they are the majority.", "By our own rule, a cell is partly crystallised if its cations' strongest Bragg peak is over half a perfect crystal's. Glassy ones have 0.15 to 0.4 of it, and some lie between.", "The hybrid's gaps of these glasses can miss those of real films by about 2 eV either way. Silica's is 9.9 eV against a measured 8.9 (Afanas'ev and Stesmans, 2000).", "The quick quench leaves defects in some films, such as molecules of water, or silicon with under four anions."], "this_stack": {"electron_barrier_ev": 0.881, "hole_barrier_ev": 1.232, "r2scan_gap_at_one_k_point_ev": 2.108}, "mean_of_all_stacks": {"electron_barrier_ev": 1.425, "hole_barrier_ev": 0.685, "percent_with_a_gap": 100.0}, "partly_crystallised": false, "strongest_bragg_peak_of_the_cations": 0.283, "closest_pair_across_without_hydrogen": {"atoms": "S–O", "angstrom": 3.09}, "hydrogens_on_no_anion": 0, "oxygens_with_two_or_more_hydrogens": 0, "quench_ps": 14.4, "structure_from_learned_potential": {"lattice_angstrom": [[11.0, 0.0, 0.0], [-5.5, 9.526, 0.0], [0.0, 0.0, 26.102]], "sites_fractional": [["Mo", 0.1946, 0.6835, 0.0625], ["S", 0.8616, 0.3505, 0.0029], ["S", 0.8614, 0.3508, 0.1221], ["Mo", 0.3623, 0.0172, 0.0629], ["S", 0.0284, 0.6845, 0.0031], ["S", 0.0283, 0.6829, 0.1225], ["Mo", 0.1953, 0.1828, 0.0626], ["S", 0.8646, 0.8519, 0.0047], ["S", 0.8623, 0.8507, 0.123], ["Mo", 0.3616, 0.5168, 0.0623], ["S", 0.0281, 0.1831, 0.0034], ["S", 0.0296, 0.1849, 0.1227], ["Mo", 0.5284, 0.8503, 0.063], ["S", 0.1939, 0.5161, 0.003], ["S", 0.1944, 0.517, 0.1217], ["Mo", 0.5292, 0.3503, 0.0619], ["S", 0.196, 0.016, 0.0035], ["S", 0.1962, 0.0171, 0.1226], ["Mo", 0.6957, 0.6834, 0.0631], ["S", 0.3613, 0.3498, 0.0025], ["S", 0.3634, 0.3508, 0.1209], ["Mo", 0.8622, 0.0177, 0.0635], ["S", 0.5299, 0.6842, 0.0036], ["S", 0.5281, 0.6835, 0.1223], ["Mo", 0.695, 0.184, 0.0627], ["S", 0.3621, 0.8507, 0.0033], ["S", 0.3615, 0.8503, 0.1223], ["Mo", 0.862, 0.5172, 0.0625], ["S", 0.5286, 0.1831, 0.0028], ["S", 0.5287, 0.1846, 0.1221], ["Mo", 0.03, 0.8503, 0.0635], ["S", 0.6963, 0.5181, 0.0028], ["S", 0.695, 0.5163, 0.1221], ["Mo", 0.0275, 0.3498, 0.0626], ["S", 0.6955, 0.0169, 0.0036], ["S", 0.6946, 0.0178, 0.1226], ["O", 0.3269, 0.1051, 0.7935], ["Ca", 0.0023, 0.8179, 0.736], ["O", 0.6976, 0.5893, 0.3853], ["O", 0.6586, 0.5417, 0.2817], ["O", 0.8997, 0.4286, 0.6865], ["O", 0.6953, 0.8052, 0.448], ["Ta", 0.2241, 0.9512, 0.841], ["Ta", 0.9321, 0.969, 0.8662], ["O", 0.9999, 0.383, 0.4013], ["N", 0.5353, 0.1996, 0.4563], ["Ta", 0.967, 0.9294, 0.5685], ["O", 0.8877, 0.8966, 0.7995], ["Ta", 0.7286, 0.9793, 0.4869], ["O", 0.6086, 0.2558, 0.7317], ["O", 0.8093, 0.8244, 0.3285], ["N", 0.6015, 0.9254, 0.54], ["Ta", 0.9596, 0.0341, 0.332], ["Ta", 0.6796, 0.668, 0.6508], ["Ta", 0.8412, 0.1988, 0.821], ["Ta", 0.2853, 0.7655, 0.6941], ["O", 0.047, 0.0395, 0.7181], ["O", 0.9706, 0.7418, 0.5627], ["Ta", 0.1749, 0.1806, 0.6767], ["N", 0.4783, 0.5929, 0.6583], ["O", 0.8065, 0.4644, 0.4509], ["O", 0.0661, 0.5873, 0.8906], ["O", 0.2722, 0.1843, 0.2267], ["Ca", 0.8907, 0.2913, 0.3226], ["Ta", 0.2033, 0.5719, 0.5285], ["O", 0.4772, 0.9296, 0.3416], ["Ta", 0.0723, 0.9662, 0.425], ["O", 0.8293, 0.3591, 0.8357], ["N", 0.115, 0.4878, 0.5896], ["Ca", 0.6269, 0.8518, 0.363], ["N", 0.1107, 0.9955, 0.8829], ["N", 0.2869, 0.3264, 0.7374], ["O", 0.2114, 0.1527, 0.4531], ["O", 0.4244, 0.4565, 0.4289], ["N", 0.2743, 0.7733, 0.5385], ["O", 0.6329, 0.0038, 0.428], ["Ca", 0.5132, 0.345, 0.379], ["O", 0.7636, 0.7685, 0.7097], ["N", 0.9535, 0.7658, 0.4557], ["O", 0.0517, 0.5857, 0.4924], ["Ta", 0.5468, 0.0893, 0.3826], ["O", 0.1172, 0.7528, 0.6796], ["Ca", 0.4687, 0.8415, 0.8235], ["O", 0.6873, 0.0327, 0.7989], ["O", 0.0626, 0.5177, 0.7789], ["O", 0.3721, 0.5624, 0.5574], ["Ca", 0.8266, 0.9922, 0.7349], ["O", 0.3845, 0.2941, 0.5252], ["Ta", 0.2698, 0.4774, 0.6275], ["O", 0.0925, 0.779, 0.8101], ["O", 0.0524, 0.0635, 0.6189], ["N", 0.08, 0.9408, 0.356], ["Ta", 0.4728, 0.5273, 0.2846], ["Ca", 0.2457, 0.8667, 0.3498], ["N", 0.3431, 0.1575, 0.6796], ["N", 0.626, 0.5618, 0.5075], ["N", 0.9246, 0.139, 0.8696], ["O", 0.8034, 0.0596, 0.328], ["O", 0.0357, 0.0734, 0.2649], ["O", 0.9455, 0.0393, 0.4126], ["Ta", 0.4292, 0.4685, 0.4993], ["O", 0.4217, 0.8711, 0.6426], ["O", 0.3506, 0.8499, 0.7548], ["Ta", 0.1119, 0.7932, 0.5068], ["N", 0.3606, 0.6631, 0.8898], ["Ta", 0.1925, 0.2714, 0.2691], ["O", 0.7157, 0.3531, 0.5562], ["Ca", 0.04, 0.2304, 0.4639], ["O", 0.8264, 0.6124, 0.8644], ["O", 0.1523, 0.9776, 0.5378], ["N", 0.359, 0.36, 0.3176], ["N", 0.2459, 0.5672, 0.6968], ["O", 0.3567, 0.9296, 0.8727], ["N", 0.9271, 0.5762, 0.3468], ["O", 0.7694, 0.8044, 0.8949], ["O", 0.6794, 0.2534, 0.3526], ["N", 0.238, 0.9272, 0.454], ["O", 0.8509, 0.5865, 0.7613], ["N", 0.7146, 0.5123, 0.6479], ["Ta", 0.7315, 0.4477, 0.716], ["N", 0.3322, 0.464, 0.2318], ["Ta", 0.4271, 0.5256, 0.7319], ["Ta", 0.7164, 0.2996, 0.4898], ["O", 0.3895, 0.104, 0.3698], ["Ta", 0.4422, 0.9194, 0.5706], ["O", 0.954, 0.7481, 0.26], ["N", 0.5657, 0.4653, 0.742], ["O", 0.2226, 0.4543, 0.4777], ["O", 0.1901, 0.663, 0.3965], ["O", 0.4555, 0.6461, 0.3298], ["N", 0.9069, 0.0054, 0.5171], ["O", 0.7816, 0.805, 0.6018], ["O", 0.2961, 0.3255, 0.6169], ["Ta", 0.3472, 0.1076, 0.4904], ["Ca", 0.7066, 0.6613, 0.8067], ["Ca", 0.4922, 0.2865, 0.602], ["O", 0.0931, 0.2427, 0.3385], ["O", 0.815, 0.1973, 0.4893], ["Ta", 0.9594, 0.5731, 0.8384], ["Ta", 0.4195, 0.2431, 0.7422], ["N", 0.4328, 0.0792, 0.5544], ["O", 0.0973, 0.3134, 0.6678], ["Ca", 0.2605, 0.4845, 0.3823], ["Ta", 0.0446, 0.4192, 0.7207], ["Ta", 0.9985, 0.5494, 0.4095], ["O", 0.9431, 0.2366, 0.7568], ["Ta", 0.8291, 0.6636, 0.3164], ["O", 0.494, 0.6601, 0.7838], ["O", 0.0533, 0.3398, 0.2536], ["Ca", 0.9103, 0.5284, 0.6013], ["Ta", 0.7456, 0.6639, 0.4514], ["H", 0.3564, 0.2453, 0.208], ["H", 0.9779, 0.836, 0.2437], ["H", 0.3085, 0.5102, 0.2029], ["H", 0.0687, 0.3927, 0.2226], ["H", 0.255, 0.6311, 0.8898], ["H", 0.7887, 0.7254, 0.8986], ["H", 0.3677, 0.5747, 0.8908], ["H", 0.396, 0.7104, 0.9243]]}, "structure_after_r2scan": {"lattice_angstrom": [[11.0, 0.0, 0.0], [-5.5, 9.526, 0.0], [0.0, 0.0, 26.102]], "sites_fractional": [["Mo", 0.2176, 0.6872, 0.0643], ["S", 0.8845, 0.3531, 0.0045], ["S", 0.8846, 0.3533, 0.1245], ["Mo", 0.385, 0.0204, 0.0649], ["S", 0.0514, 0.6879, 0.0046], ["S", 0.0516, 0.686, 0.1248], ["Mo", 0.2182, 0.186, 0.0647], ["S", 0.887, 0.8541, 0.0061], ["S", 0.8852, 0.8534, 0.1254], ["Mo", 0.3846, 0.5197, 0.0647], ["S", 0.051, 0.1852, 0.0049], ["S", 0.0523, 0.1869, 0.1249], ["Mo", 0.5515, 0.8533, 0.065], ["S", 0.2167, 0.519, 0.0049], ["S", 0.2165, 0.5202, 0.1236], ["Mo", 0.5522, 0.3538, 0.0643], ["S", 0.2184, 0.0194, 0.0051], ["S", 0.2189, 0.0202, 0.1249], ["Mo", 0.7187, 0.6868, 0.0652], ["S", 0.3845, 0.3531, 0.0046], ["S", 0.3858, 0.3532, 0.1238], ["Mo", 0.8851, 0.0201, 0.0653], ["S", 0.5521, 0.6867, 0.0053], ["S", 0.5511, 0.6861, 0.1249], ["Mo", 0.7181, 0.1866, 0.0647], ["S", 0.3852, 0.8541, 0.005], ["S", 0.3842, 0.8532, 0.1246], ["Mo", 0.8853, 0.5204, 0.0645], ["S", 0.5516, 0.1865, 0.0047], ["S", 0.5516, 0.1875, 0.1246], ["Mo", 0.0525, 0.8535, 0.0655], ["S", 0.7191, 0.5213, 0.0047], ["S", 0.7185, 0.5197, 0.1246], ["Mo", 0.0504, 0.352, 0.0645], ["S", 0.7184, 0.0196, 0.0051], ["S", 0.7179, 0.0202, 0.1249], ["O", 0.321, 0.1087, 0.793], ["Ca", 0.9918, 0.8181, 0.735], ["O", 0.6919, 0.5923, 0.3828], ["O", 0.6488, 0.5314, 0.2809], ["O", 0.8921, 0.4301, 0.6866], ["O", 0.688, 0.7991, 0.4502], ["Ta", 0.2201, 0.9515, 0.8394], ["Ta", 0.9268, 0.9697, 0.8656], ["O", 0.9888, 0.378, 0.3991], ["N", 0.5282, 0.1942, 0.4554], ["Ta", 0.9611, 0.9326, 0.5666], ["O", 0.877, 0.8919, 0.7996], ["Ta", 0.7209, 0.9767, 0.4861], ["O", 0.6018, 0.2583, 0.7295], ["O", 0.7992, 0.8207, 0.3251], ["N", 0.5957, 0.9281, 0.5401], ["Ta", 0.9484, 0.0264, 0.331], ["Ta", 0.673, 0.67, 0.6475], ["Ta", 0.8395, 0.2047, 0.821], ["Ta", 0.2807, 0.7657, 0.6949], ["O", 0.038, 0.0411, 0.7179], ["O", 0.9757, 0.7446, 0.5649], ["Ta", 0.1661, 0.1805, 0.6759], ["N", 0.4705, 0.5904, 0.657], ["O", 0.795, 0.4675, 0.4486], ["O", 0.07, 0.5978, 0.8899], ["O", 0.2687, 0.178, 0.2303], ["Ca", 0.8815, 0.2871, 0.3201], ["Ta", 0.1965, 0.5697, 0.5264], ["O", 0.4681, 0.9248, 0.3418], ["Ta", 0.064, 0.9642, 0.4252], ["O", 0.8285, 0.365, 0.8374], ["N", 0.1118, 0.4921, 0.5891], ["Ca", 0.6188, 0.8465, 0.3627], ["N", 0.1039, 0.9925, 0.8814], ["N", 0.2809, 0.3272, 0.7354], ["O", 0.205, 0.154, 0.4507], ["O", 0.4282, 0.4632, 0.4282], ["N", 0.2701, 0.771, 0.5345], ["O", 0.6237, 0.9973, 0.4271], ["Ca", 0.5101, 0.3445, 0.3768], ["O", 0.7576, 0.7724, 0.7056], ["N", 0.9423, 0.7658, 0.458], ["O", 0.0426, 0.5818, 0.4903], ["Ta", 0.5392, 0.0856, 0.3821], ["O", 0.1118, 0.7509, 0.6819], ["Ca", 0.4665, 0.844, 0.825], ["O", 0.6842, 0.0373, 0.8008], ["O", 0.0573, 0.5207, 0.7782], ["O", 0.3651, 0.5609, 0.5555], ["Ca", 0.818, 0.9914, 0.7359], ["O", 0.3777, 0.2913, 0.5238], ["Ta", 0.2622, 0.4761, 0.6268], ["O", 0.0876, 0.7801, 0.808], ["O", 0.0417, 0.0613, 0.6184], ["N", 0.0692, 0.9354, 0.3566], ["Ta", 0.4653, 0.5247, 0.2844], ["Ca", 0.2374, 0.862, 0.3483], ["N", 0.3319, 0.1544, 0.6789], ["N", 0.6196, 0.5555, 0.5089], ["N", 0.9311, 0.146, 0.8665], ["O", 0.7947, 0.0559, 0.3275], ["O", 0.0255, 0.0701, 0.2642], ["O", 0.9348, 0.0347, 0.4112], ["Ta", 0.4236, 0.4673, 0.4989], ["O", 0.4109, 0.8677, 0.6415], ["O", 0.3491, 0.8524, 0.7551], ["Ta", 0.1021, 0.7897, 0.5064], ["N", 0.3606, 0.6645, 0.8914], ["Ta", 0.184, 0.2666, 0.2698], ["O", 0.7083, 0.3488, 0.555], ["Ca", 0.0306, 0.2294, 0.4606], ["O", 0.8264, 0.6195, 0.8652], ["O", 0.1424, 0.979, 0.5348], ["N", 0.3525, 0.3601, 0.3183], ["N", 0.2424, 0.5662, 0.6971], ["O", 0.3503, 0.9297, 0.8728], ["N", 0.9198, 0.574, 0.3456], ["O", 0.762, 0.8146, 0.8975], ["O", 0.672, 0.2491, 0.3519], ["N", 0.2265, 0.9253, 0.4528], ["O", 0.8423, 0.5875, 0.7618], ["N", 0.7089, 0.5152, 0.6469], ["Ta", 0.7233, 0.4512, 0.7153], ["N", 0.3226, 0.4577, 0.2323], ["Ta", 0.4197, 0.5278, 0.7314], ["Ta", 0.7103, 0.3007, 0.488], ["O", 0.3829, 0.1024, 0.3691], ["Ta", 0.432, 0.9166, 0.5694], ["O", 0.942, 0.7427, 0.2579], ["N", 0.5598, 0.4696, 0.741], ["O", 0.2162, 0.4521, 0.4753], ["O", 0.1825, 0.6591, 0.3951], ["O", 0.4469, 0.6456, 0.3283], ["N", 0.9024, 0.0145, 0.5165], ["O", 0.7734, 0.7991, 0.596], ["O", 0.2842, 0.3218, 0.6147], ["Ta", 0.3392, 0.1067, 0.4886], ["Ca", 0.6979, 0.6574, 0.8083], ["Ca", 0.4834, 0.2844, 0.6003], ["O", 0.0869, 0.237, 0.3382], ["O", 0.8059, 0.1973, 0.4861], ["Ta", 0.9577, 0.5785, 0.8387], ["Ta", 0.4122, 0.2438, 0.7406], ["N", 0.4195, 0.0754, 0.5535], ["O", 0.091, 0.3153, 0.6674], ["Ca", 0.2587, 0.4834, 0.3813], ["Ta", 0.038, 0.4216, 0.7202], ["Ta", 0.9913, 0.5453, 0.4079], ["O", 0.9365, 0.2394, 0.7559], ["Ta", 0.8184, 0.6576, 0.3152], ["O", 0.4874, 0.6612, 0.7836], ["O", 0.0444, 0.3328, 0.2518], ["Ca", 0.9024, 0.5249, 0.6002], ["Ta", 0.736, 0.6547, 0.4512], ["H", 0.3609, 0.2372, 0.2163], ["H", 0.9674, 0.8322, 0.2425], ["H", 0.2965, 0.5031, 0.2039], ["H", 0.0651, 0.3934, 0.2226], ["H", 0.2572, 0.6408, 0.8937], ["H", 0.7788, 0.7366, 0.9051], ["H", 0.3581, 0.5713, 0.8886], ["H", 0.4035, 0.7043, 0.926]]}, "definitions": "The barrier for holes is the channel's valence edge less the insulator's, and that for electrons is the insulator's conduction edge less the channel's. By our own rule, the glass's valence edge passes over one filled level for every 20 anions, which in oxides usually puts it 0.2 to 0.7 eV under the highest, and with nitrogen can put it further. Its conduction edge passes over up to as many empty levels that are spread over fewer than ten atoms.", "run_times": ["r²SCAN and HSE06 on the channel in our DFT code, 2 runs (3 to 12 atoms): 8 to 30 s each on 16 vCPUs (AMD EPYC, Intel Xeon).", "melt, quench and vibrations of the glass with PET-MAD, 6 runs (103 atoms): 1,207 to 2,504 s each on 4 vCPUs (AMD EPYC, Intel Xeon).", "r²SCAN relaxation of the glass in our DFT code, 6 runs (103 atoms): 112 to 318 s each on 16 vCPUs (AMD EPYC, Intel Xeon).", "levels of the glass in our DFT code, once with HSE06 and twice with dielectric-dependent PBE0, 6 runs (103 atoms): 246 to 1,634 s each on 16 vCPUs (AMD EPYC, Intel Xeon).", "melt and quench of the film with PET-MAD, 16 runs (123 atoms): 855 to 2,671 s each on 4 vCPUs (AMD EPYC, Intel Xeon).", "relaxation of the sheet on the film with PET-MAD and D3, 16 runs (159 atoms): 214 to 642 s each on 4 vCPUs (AMD EPYC, Intel Xeon).", "r²SCAN+rVV10 relaxation of the stack in our DFT code, 16 runs (159 atoms): 57 to 133 s each on 16 vCPUs (AMD EPYC, Intel Xeon)."]}